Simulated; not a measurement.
{"formula": "CaPdO(AsO4)", "space_group": "P-1", "property": "electric field gradients and quadrupole couplings", "method": {"name": "r²SCAN", "program": "dft", "known_error": "In our tests on 74 crystals, none a known magnet or with a U, 83 quadrupole couplings lay typically 10% from the measured ones, but small ones can be far off, and in four salts with nearly degenerate d orbitals Fe's Mössbauer splittings were mostly 1.6 to 3 times too large."}, "notes": ["The gradients are for atoms at rest. Vzz is the tensor's principal value of largest size. A coupling is the size of eQVzz/h, for the isotope's tabulated quadrupole moment Q (Stone, IAEA, INDC(NDS)-0833, 2021). A site's number counts its element's sites in the structure's order.", "The gradients are those of the magnetic state, whose order, uneven filling of the orbitals or slight distortion can give a site a gradient or an asymmetry that the structure's symmetry forbids. Where it makes a site's atoms differ, the largest is given. An NQR line leaves out the hyperfine field of that order, which would split it.", "The remaining notes are on the crystal's structure and ground state.", "r²SCAN can choose the wrong magnetic order, or give one to a crystal that really has none."], "caution": "Some of these results are doubtful; see the notes after them.", "values": {"sites": {"Ca": {"Vzz_1e21_V_per_m2": -1.94, "asymmetry": 0.76, "isotope": "43Ca", "quadrupole_coupling_size_MHz": 1.91, "highest_NQR_line_MHz": 0.385}, "Pd1": {"Vzz_1e21_V_per_m2": null}, "Pd2": {"Vzz_1e21_V_per_m2": null}, "As": {"Vzz_1e21_V_per_m2": -5.52, "asymmetry": 0.6, "Vzz_axis": "towards a neighbouring O", "isotope": "75As", "quadrupole_coupling_size_MHz": 41.5, "highest_NQR_line_MHz": 22.0}, "O1": {"Vzz_1e21_V_per_m2": 8.2, "asymmetry": 0.19, "isotope": "17O", "quadrupole_coupling_size_MHz": 5.07, "highest_NQR_line_MHz": 1.51}, "O2": {"Vzz_1e21_V_per_m2": 12.3, "asymmetry": 0.34, "isotope": "17O", "quadrupole_coupling_size_MHz": 7.59, "highest_NQR_line_MHz": 2.23}, "O3": {"Vzz_1e21_V_per_m2": 13.3, "asymmetry": 0.49, "isotope": "17O", "quadrupole_coupling_size_MHz": 8.23, "highest_NQR_line_MHz": 2.37}, "O4": {"Vzz_1e21_V_per_m2": 13.4, "asymmetry": 0.2, "isotope": "17O", "quadrupole_coupling_size_MHz": 8.28, "highest_NQR_line_MHz": 2.46}, "O5": {"Vzz_1e21_V_per_m2": 11.8, "asymmetry": 0.64, "isotope": "17O", "quadrupole_coupling_size_MHz": 7.33, "highest_NQR_line_MHz": 2.06}}}, "structure": {"cell": {"a": 5.689, "b": 6.053, "c": 6.91, "alpha": 107.83, "beta": 98.16, "gamma": 111.4}, "sites": [["Ca", "2i", 0.3478, 0.6977, 0.2328], ["Pd", "1a", 0, 0, 0], ["Pd", "1b", 0, 0, 0.5], ["As", "2i", 0.3314, 0.6587, 0.7406], ["O", "2i", 0.0714, 0.9017, 0.2376], ["O", "2i", 0.0823, 0.6474, 0.8536], ["O", "2i", 0.2946, 0.3635, 0.5848], ["O", "2i", 0.3736, 0.8493, 0.6065], ["O", "2i", 0.4023, 0.2488, 0.0488]], "relaxed_in": "r²SCAN", "starting_structure": "a calculated one from the Alexandria database"}, "ground_state": {"method": "r²SCAN", "program": "dft", "energy_above_hull_meV_per_atom": 79, "magnetic_order": "antiferromagnetic"}, "notes_on_the_results": {"notes": ["In 10²¹ V/m², Vzz comes out as +4.19 (asymmetry 0.70) at Pd1 and −22.1 (asymmetry 0.19) at Pd2. That isn't given as a value, since it's what is left of large parts that cancel, on which our codes have disagreed.", "By Löwdin's projections, As's p orbital along the axis of Vzz holds 0.67 electrons, and the two across it 0.67 each on average. These counts move charge from anions to cations, so they compare only between sites with like neighbours, and to about 0.03 electron. In our tests an imbalance of under 0.2 electron followed the gradient poorly.", "The remaining notes are on the crystal's structure and ground state.", "The crystal's relaxation began in space group C2/c with 16 atoms in the primitive cell, and didn't keep that symmetry.", "Against the structure on which the magnetic orders were first compared, the lowest one's relaxation strains the crystal by up to 5.8% and shifts atoms by up to 0.29 Å.", "Without a U, the gap in r²SCAN of a compound with moments on an open d shell can be several times too narrow."]}, "run_times": {"this_property": ["r²SCAN single point with electric field gradients (32 atoms, 256 k-points, spin-polarised): 3.2 min on 16 vCPUs (AMD EPYC).", "r²SCAN single point (32 atoms, 256 k-points, spin-polarised): 4.4 min on 16 vCPUs (AMD EPYC).", "Together these used 2.0 vCPU-hours."]}}